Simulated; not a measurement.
{"formula": "CePdHg", "space_group": "P-62m", "property": "a calculation that gave no result", "of": {"calculation": "small strains"}, "method": {"name": "small strains, for the crystal as relaxed in r²SCAN", "program": "The DFT code for the ground state"}, "notes": ["The remaining notes are on the crystal's structure and ground state.", "r²SCAN leaves the 4f electron of trivalent Ce at the Fermi level, which can make an insulator a metal. A partly filled 4f shell has several states in r²SCAN, and a calculation can end in one that is up to 0.1 eV per atom above the lowest.", "r²SCAN can give a metal moments that are too large, or that the real one lacks, and can choose the wrong order."], "caution": "The crystal's structure or ground state is in some doubt; see the notes after the results.", "structure": {"cell": {"a": 7.768, "c": 3.973}, "sites": [["Ce", "3f", 0.3995, 0, 0], ["Pd", "1a", 0, 0, 0], ["Pd", "2d", "1/3", "2/3", 0.5], ["Hg", "3g", 0.7386, 0, 0.5]], "relaxed_in": "r²SCAN", "starting_structure": "a calculated one from the Materials Project"}, "ground_state": {"method": "r²SCAN", "program": "dft", "energy_above_hull_meV_per_atom": 0, "magnetic_order": "antiferromagnetic", "kind_of_order_is_decided_in_this_method": false}, "notes_on_the_results": {"notes": ["A strained cell's electrons did not reach self-consistency.", "The remaining notes are on the crystal's structure and ground state.", "The magnetic order is undecided, since the states that were compared may fill their orbitals differently."]}, "run_times": {"this_calculation": ["r²SCAN relaxation in a fixed cell for the elastic constants, 2 runs (18 atoms, 9×9×9 k-mesh, spin-polarised, 4 steps): 7.3 to 8.8 min each on 16 vCPUs (AMD EPYC).", "r²SCAN relaxation in a fixed cell for the elastic constants, with its SCF unconverged, 4 runs (18 atoms, 9×9×9 k-mesh, spin-polarised): 57 min to 2.3 h each on 16 vCPUs (AMD EPYC), summing to 6.1 h.", "Together these used 102 vCPU-hours."]}}